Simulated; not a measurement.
{"formula": "LaRh2As2", "space_group": "I4/mmm", "property": "Bader charges", "method": {"name": "r²SCAN, with Bader's analysis of the density", "program": "our DFT code", "known_error": "In our tests on over 100 crystals, our DFT code's and VASP's mean charges of an element differed by 0.01 e in the median, and by about 0.3 e at most, in perchlorates, where our DFT code's match a calculation with all the electrons."}, "notes": ["A Bader charge is not an oxidation state: in a salt it's usually smaller, and in an alloy it also counts how the atoms share the space.", "Our own script averages the atoms' charges, and gives any maximum of the density on a bond between two like atoms of a non-metal or metalloid to those atoms.", "Electrons between the atoms, as in an electride, count as an atom's unless the density has a maximum there."], "caution": "The crystal's structure or ground state is in some doubt; see the notes after the results.", "structure": {"cell": {"a": 4.05, "c": 11.646}, "sites": [["La", "2a", 0, 0, 0], ["Rh", "4d", 0, 0.5, 0.25], ["As", "4e", 0, 0, 0.3702]], "relaxed_in": "r²SCAN", "starting_structure": "a calculated one from the Alexandria database"}, "values": {"mean_charges_e": {"La": 1.53, "Rh": -0.31, "As": -0.46}, "mean_basin_volumes_Å3": {"La": 22.0, "Rh": 17.4, "As": 19.3}}, "ground_state": {"method": "r²SCAN", "program": "our DFT code", "energy_above_hull_meV_per_atom": 77, "magnetic_order": "none"}, "notes_on_the_results": {"notes": ["The remaining notes are on the crystal's structure and ground state.", "The crystal lies 77 meV per atom above another structure of this formula, one from the Materials Project in space group P4/nmm."]}, "run_times": {"this_property": ["Our DFT code, r²SCAN single point with Bader charges (5 atoms, 864 k-points): 29 s on 4 vCPUs (Intel Xeon)."]}}